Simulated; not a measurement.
{"material": "amorphous SiO₂/largely crystalline HfO₂ with an oxide layer of 50% Dy and 50% Pr", "family": "dipole layers between amorphous silica and largely crystalline hafnia", "design": {"dopant": "Pr", "codopant": "Dy", "share": 50}, "added_cations_1e14_per_cm2": {"Dy": 3.63, "Pr": 3.63}, "method": "Learned potentials made this structure. NEP89 quenched the two films, and PET-MAD relaxed them, and then, with every mass set to 25 u, melted the middle of the stack at 5000 K, held it at 3200 K for 4.5 ps, cooled it to 1400 K in 9 ps and then to 100 K, and relaxed it. r²SCAN in our DFT code at 500 eV (PAW, Γ point, dipole correction) then relaxed it for up to 12 steps, towards 0.12 eV/Å. Atoms tagged 0 stayed where the potentials put them, and those tagged 2 moved as one body. The undoped stacks' and crystalline oxides' values were calculated beforehand in our DFT code, with the same PAW files. A threshold shift is the vacuum step of a blank, which is the same stack with a layer of HfO₂, less this stack's. The learned potential is poor for open 4f shells, so it melted Y in place of Dy, and only the DFT relaxation tells the two apart. There Dy is trivalent, with its 4f electrons held in the core, so their levels are left out of the gap. The learned potential is poor for open 4f shells, so it melted La in place of Pr, and only the DFT relaxation tells the two apart. There Pr is trivalent, with its 4f electrons held in the core, so their levels are left out of the gap.", "check_against_measurements": "This method missed its check: for six elements, differences between mean shifts were 0.32 V off, where 0.25 was allowed and predicting no change gives 0.44. That supports a large change's direction, and not its size. The other quantities are unchecked. Measured with Dy alone, in other stacks: about −0.25 V from a 1 nm cap, of which an unknown share reached the interface (Van Elshocht et al., Journal of Vacuum Science and Technology B 27, 209, 2009). No measured shift was compared for Pr.", "limits": "There is no silicon channel, gate metal or fixed charge, and the layer was put at the interface by hand. The potentials have no explicit long-range electrostatics. PET-MAD's energies favour large dipoles more than r²SCAN's do, so it probably exaggerates differences between layers. The slab's free faces can set its gap. The melt's height is fixed by an assumed volume for each oxide, which the added thickness mostly repeats.", "note": "This is one small glass. Its step scatters from glass to glass by 0.6 to 1.2 V, depending on the layer, so only the mean of many is a prediction. A state's shares are as our DFT code divides it among the atoms, and another division would give other shares.", "caution": "Some of these results are doubtful; see the notes after them.", "zero_of_the_shifts": "The blank only adds HfO₂ to HfO₂, which should shift nothing, yet its vacuum step lies 0.26 ± 0.05 V from that of the stack with no layer, for an unknown cause. So the zero of these shifts is unsure by about that much, and those from the blank were mostly more negative than the measured ones.", "threshold_shift_of_all_cells_V": {"mean": -0.549, "standard_error": 0.068, "cells": 128, "mean_from_the_stack_with_no_layer": -0.284}, "r2SCAN": {"vacuum_step_hafnia_less_silica_eV": -1.95, "slab_gap_eV": 3.801, "highest_filled_state_shares": {"O": 0.95, "Si": 0.02, "Hf": 0.0, "Pr": 0.02, "Dy": 0.01}, "lowest_empty_state_shares": {"O": 0.39, "Si": 0.0, "Hf": 0.6, "Pr": 0.0, "Dy": 0.0}, "threshold_shift_V": 0.273, "largest_force_left_eV_per_angstrom": 0.342, "dopants": {"Dy": {"effective_coordination_number": 5.48, "oxygen_bond_angstrom": 2.272, "share_of_its_oxygens_on_Si": 0.33, "share_of_its_oxygens_on_Hf": 0.67}, "Pr": {"effective_coordination_number": 5.38, "oxygen_bond_angstrom": 2.418, "share_of_its_oxygens_on_Si": 0.6, "share_of_its_oxygens_on_Hf": 0.5}}, "Si_O_Si_bridges": 40, "oxygens_on_one_Si": 16, "O_O_bonds": 0}, "structure_from_the_learned_potentials": {"cell_angstrom": [10.5, 10.5, 29.0], "elements": "O O O O Si O O Si Si Si O O Si O O O O Si Si O O O O O Si Si O Si O O O O O Si Si Si O Si Si Si Si O O O O O O Si O O O O O O O O O O Si Si Si O O Si O O Si O O O Si O O O Hf O O Hf O O O Hf O O Hf O Hf Hf O O O O Hf Hf Hf O O O Hf Hf O O O O O O O Hf Hf Hf Hf O O Hf Hf O O O O Hf O O Hf Hf O Hf O Hf O O O Hf O O O O O O Hf O O O O O O O Pr O Dy O Dy O O O Dy O O Pr Dy O Pr Pr O O", "tags": "01001011111001110110111010011010100000000111001001101010000100000110111021211212122221222112111221122222221111111222111112112112121212122222121111111111111111111111", "positions_angstrom": [[6.782, 2.084, 7.281], [9.734, 5.628, 12.622], [2.41, 1.189, 8.079], [6.141, 0.869, 5.042], [10.302, 6.705, 11.591], [6.708, 7.78, 6.31], [5.757, 10.211, 11.918], [0.068, 1.929, 10.781], [10.212, 4.894, 9.532], [4.742, 9.179, 12.732], [2.992, 4.474, 15.988], [4.824, 8.987, 5.163], [7.979, 6.825, 6.728], [4.596, 2.046, 11.868], [4.598, 6.255, 9.593], [8.664, 5.399, 9.77], [10.348, 5.186, 7.964], [2.482, 0.405, 9.502], [8.321, 7.006, 9.606], [9.706, 1.882, 7.684], [1.579, 1.253, 10.602], [5.331, 8.92, 14.207], [6.843, 7.314, 10.17], [5.014, 4.557, 7.479], [5.159, 0.864, 10.923], [10.426, 5.354, 6.348], [1.465, 5.712, 5.896], [1.813, 3.364, 15.724], [2.026, 9.386, 9.173], [2.702, 5.34, 8.174], [10.5, 3.385, 10.046], [10.083, 3.88, 5.792], [10.376, 2.015, 12.369], [9.359, 0.531, 8.518], [7.016, 2.098, 5.669], [4.957, 0.007, 5.77], [5.346, 5.989, 5.22], [6.513, 0.741, 8.139], [1.21, 9.049, 7.802], [5.143, 7.518, 5.83], [9.977, 2.309, 6.138], [4.754, 7.791, 11.811], [0.332, 9.66, 14.47], [9.346, 7.678, 10.662], [9.336, 6.486, 5.853], [7.905, 10.429, 8.157], [3.915, 0.212, 10.125], [2.366, 6.455, 7.047], [0.948, 1.643, 5.803], [5.94, 5.877, 16.386], [6.181, 1.167, 9.679], [7.331, 5.355, 6.918], [0.682, 5.852, 10.47], [8.602, 1.874, 5.329], [3.908, 3.718, 9.825], [1.222, 7.476, 7.592], [6.362, 3.542, 5.269], [3.753, 7.246, 6.693], [2.174, 0.802, 6.483], [5.497, 6.734, 10.842], [5.979, 4.816, 6.198], [10.334, 9.829, 8.077], [5.356, 10.391, 7.368], [4.13, 4.898, 8.795], [1.809, 9.721, 6.455], [0.557, 7.837, 12.505], [6.34, 4.812, 13.128], [3.577, 0.885, 5.662], [9.517, 0.925, 10.071], [5.691, 5.312, 11.668], [10.486, 8.092, 13.993], [8.545, 7.534, 8.048], [7.763, 5.607, 22.132], [7.768, 6.856, 18.23], [2.511, 6.726, 22.428], [2.54, 6.868, 20.278], [7.211, 4.1, 17.886], [9.513, 1.474, 22.43], [0.968, 7.323, 17.926], [7.761, 8.133, 21.94], [2.248, 4.144, 19.498], [4.261, 4.142, 23.528], [4.253, 2.886, 21.945], [6.012, 8.098, 23.891], [2.511, 1.477, 22.43], [2.414, 1.856, 15.993], [6.014, 6.724, 22.423], [4.261, 9.391, 23.526], [2.514, 5.292, 23.958], [2.255, 9.347, 19.493], [7.476, 9.843, 19.009], [0.758, 8.132, 21.942], [7.984, 8.027, 19.779], [0.881, 8.728, 16.476], [6.111, 0.712, 18.371], [6.015, 5.29, 23.952], [0.76, 2.883, 21.947], [9.783, 9.283, 19.824], [9.383, 0.371, 18.726], [6.013, 1.475, 22.428], [9.512, 2.847, 23.9], [2.509, 8.099, 23.898], [6.012, 0.039, 23.955], [2.513, 0.041, 23.956], [4.261, 0.36, 22.136], [7.761, 2.882, 21.944], [6.064, 4.416, 20.119], [6.038, 5.825, 18.479], [7.698, 3.194, 19.79], [0.736, 2.867, 19.832], [4.017, 8.266, 19.76], [5.983, 7.268, 20.169], [7.087, 8.517, 16.217], [0.762, 9.388, 23.527], [7.762, 9.387, 23.525], [9.513, 0.037, 23.956], [4.399, 4.574, 18.229], [9.577, 6.836, 20.349], [0.625, 1.419, 18.421], [0.794, 7.942, 19.861], [9.77, 9.867, 16.981], [7.763, 0.358, 22.138], [4.221, 3.248, 19.8], [9.11, 3.617, 16.982], [9.511, 8.096, 23.894], [7.613, 6.686, 15.512], [4.464, 2.033, 18.176], [7.764, 4.141, 23.525], [6.071, 1.802, 20.207], [9.511, 5.29, 23.954], [6.036, 0.484, 16.39], [0.763, 4.139, 23.531], [2.613, 1.761, 20.257], [6.011, 2.85, 23.896], [1.372, 3.334, 14.153], [0.763, 0.356, 22.137], [0.764, 5.605, 22.138], [2.511, 2.85, 23.902], [9.514, 6.724, 22.425], [4.253, 8.135, 21.942], [9.424, 1.681, 20.379], [4.261, 5.609, 22.137], [4.246, 7.196, 18.075], [9.587, 3.887, 19.113], [7.977, 1.784, 18.183], [6.829, 6.182, 13.814], [8.068, 10.262, 15.236], [4.985, 4.202, 13.842], [2.454, 5.564, 17.854], [9.01, 2.293, 15.54], [4.928, 8.845, 16.3], [8.855, 5.086, 15.685], [4.686, 9.807, 18.582], [7.454, 3.681, 13.086], [2.705, 0.657, 18.121], [2.652, 9.549, 16.491], [0.698, 3.885, 16.827], [1.794, 0.794, 13.686], [9.51, 3.756, 13.672], [0.832, 7.286, 15.132], [3.521, 3.918, 11.968], [5.148, 3.607, 16.114], [3.276, 9.863, 12.918], [8.905, 8.023, 14.359]]}, "structure_after_r2SCAN": {"cell_angstrom": [10.5, 10.5, 29.0], "elements": "O O O O Si O O Si Si Si O O Si O O O O Si Si O O O O O Si Si O Si O O O O O Si Si Si O Si Si Si Si O O O O O O Si O O O O O O O O O O Si Si Si O O Si O O Si O O O Si O O O Hf O O Hf O O O Hf O O Hf O Hf Hf O O O O Hf Hf Hf O O O Hf Hf O O O O O O O Hf Hf Hf Hf O O Hf Hf O O O O Hf O O Hf Hf O Hf O Hf O O O Hf O O O O O O Hf O O O O O O O Pr O Dy O Dy O O O Dy O O Pr Dy O Pr Pr O O", "tags": "01001011111001110110111010011010100000000111001001101010000100000110111021211212122221222112111221122222221111111222111112112112121212122222121111111111111111111111", "positions_angstrom": [[6.782, 2.084, 7.281], [10.389, 5.974, 12.607], [2.41, 1.189, 8.079], [6.141, 0.869, 5.042], [10.72, 6.951, 11.38], [6.708, 7.78, 6.31], [5.908, 10.111, 11.756], [0.175, 1.939, 10.767], [10.308, 4.942, 9.538], [4.995, 9.031, 12.622], [3.903, 4.647, 15.64], [4.824, 8.987, 5.163], [7.979, 6.825, 6.728], [4.558, 1.893, 11.96], [4.734, 6.269, 9.482], [8.795, 5.498, 9.877], [10.348, 5.186, 7.964], [2.534, 0.371, 9.466], [8.476, 7.096, 9.616], [9.706, 1.882, 7.684], [1.662, 1.227, 10.566], [5.71, 8.69, 14.007], [7.001, 7.491, 10.119], [5.014, 4.557, 7.479], [5.2, 0.805, 10.907], [10.426, 5.354, 6.348], [1.465, 5.712, 5.896], [2.678, 3.598, 15.345], [2.054, 9.364, 9.152], [2.702, 5.34, 8.174], [10.582, 3.448, 10.132], [10.083, 3.88, 5.792], [10.653, 2.004, 12.373], [9.359, 0.531, 8.518], [7.016, 2.098, 5.669], [4.957, 0.007, 5.77], [5.346, 5.989, 5.22], [6.513, 0.741, 8.139], [1.21, 9.049, 7.802], [5.143, 7.518, 5.83], [9.977, 2.309, 6.138], [4.883, 7.643, 11.721], [1.053, 9.956, 14.14], [9.564, 7.818, 10.572], [9.336, 6.486, 5.853], [7.905, 10.429, 8.157], [3.963, 0.17, 10.093], [2.366, 6.455, 7.047], [0.948, 1.643, 5.803], [6.88, 6.101, 16.034], [6.18, 1.225, 9.666], [7.331, 5.355, 6.918], [0.881, 5.96, 10.249], [8.602, 1.874, 5.329], [3.948, 3.788, 9.905], [1.222, 7.476, 7.592], [6.362, 3.542, 5.269], [3.753, 7.246, 6.693], [2.174, 0.802, 6.483], [5.701, 6.748, 10.668], [5.979, 4.816, 6.198], [10.334, 9.829, 8.077], [5.356, 10.391, 7.368], [4.13, 4.898, 8.795], [1.809, 9.721, 6.455], [1.156, 8.149, 12.015], [7.061, 4.924, 12.72], [3.577, 0.885, 5.662], [9.577, 0.967, 10.071], [6.133, 5.321, 11.384], [11.322, 8.389, 13.577], [8.545, 7.534, 8.048], [8.779, 5.891, 21.767], [8.754, 7.11, 17.896], [3.527, 7.01, 22.063], [3.535, 7.142, 19.911], [8.111, 4.322, 17.541], [10.529, 1.759, 22.064], [1.96, 7.613, 17.534], [8.777, 8.417, 21.574], [3.198, 4.421, 19.096], [5.277, 4.426, 23.163], [5.269, 3.17, 21.58], [7.028, 8.383, 23.526], [3.527, 1.761, 22.065], [3.187, 2.062, 15.557], [7.03, 7.009, 22.058], [5.277, 9.676, 23.161], [3.53, 5.576, 23.593], [3.255, 9.633, 19.174], [8.474, 10.099, 18.608], [1.774, 8.417, 21.577], [8.986, 8.296, 19.414], [1.838, 8.975, 16.047], [7.105, 0.978, 17.999], [7.031, 5.575, 23.587], [1.776, 3.167, 21.582], [10.778, 9.559, 19.485], [10.374, 0.639, 18.39], [7.029, 1.759, 22.063], [10.528, 3.132, 23.535], [3.525, 8.383, 23.533], [7.028, 0.323, 23.59], [3.529, 0.325, 23.591], [5.277, 0.644, 21.771], [8.777, 3.167, 21.579], [7.046, 4.708, 19.785], [7.025, 6.11, 18.116], [8.651, 3.472, 19.452], [1.7, 3.149, 19.466], [5.01, 8.542, 19.414], [6.976, 7.552, 19.818], [7.962, 8.719, 15.763], [1.778, 9.672, 23.162], [8.778, 9.671, 23.16], [10.529, 0.322, 23.591], [5.359, 4.865, 17.909], [10.589, 7.111, 19.986], [1.61, 1.7, 18.075], [1.796, 8.221, 19.477], [10.769, 10.117, 16.669], [8.779, 0.642, 21.773], [5.185, 3.516, 19.437], [9.995, 3.87, 16.65], [10.527, 8.38, 23.529], [8.435, 6.911, 14.948], [5.436, 2.308, 17.793], [8.78, 4.425, 23.16], [7.056, 2.075, 19.843], [10.527, 5.574, 23.589], [7.025, 0.765, 16.034], [1.779, 4.424, 23.166], [3.614, 2.057, 19.895], [7.027, 3.134, 23.531], [2.203, 3.644, 13.754], [1.779, 0.64, 21.772], [1.78, 5.889, 21.773], [3.527, 3.134, 23.536], [10.53, 7.008, 22.06], [5.269, 8.419, 21.577], [10.43, 1.949, 20.028], [5.277, 5.893, 21.772], [5.228, 7.48, 17.722], [10.532, 4.158, 18.769], [8.968, 2.053, 17.848], [7.538, 6.339, 13.321], [9.148, 10.524, 14.935], [5.865, 4.223, 13.602], [3.441, 5.844, 17.472], [9.838, 2.52, 15.237], [5.853, 9.062, 16.043], [9.598, 5.271, 15.308], [5.671, 10.103, 18.28], [8.232, 3.865, 12.539], [3.663, 0.912, 17.753], [3.583, 9.782, 16.23], [1.556, 4.156, 16.407], [2.473, 1.087, 13.226], [10.174, 3.981, 13.41], [1.76, 7.584, 14.641], [4.047, 4.117, 12.094], [6.121, 3.828, 15.869], [3.558, 9.693, 12.864], [9.746, 8.288, 13.982]]}, "notes_on_the_results": {"known_limit": "Where our DFT code holds a lanthanide's 4f shell in the core, it uses pslibrary's PAW files with an added f projector. That projector was set by agreement with VASP, so a repeat in VASP isn't wholly independent. "}, "run_times": ["melt and quench of 2 cells with the learned potential PET-MAD, 64 runs (164 atoms): 3,172 to 6,674 s each on 4 vCPUs (AMD EPYC, Intel Xeon).", "r²SCAN relaxation in our DFT code, 128 runs (164 atoms): 151 to 1,107 s each on 16 vCPUs (AMD EPYC, Intel Xeon).", "HSE06 single point in our DFT code, 4 runs (164 atoms): 592 to 872 s each on 16 vCPUs (AMD EPYC, Intel Xeon)."]}